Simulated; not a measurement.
{"formula": "CaMg8Cu4", "space_group": "I4/mmm", "property": "plasma frequency and Fermi velocity", "method": {"name": "r²SCAN", "program": "The DFT code and BoltzTraP2 26.3.1", "known_error": "In our tests on 28 metals, its plasma frequencies missed the measured ones by 13% in the median and were mostly too high, most of all in the magnets Fe and FeSn, at 1.7 and 2.6 times the measured."}, "notes": ["BoltzTraP2 interpolated the bands from 11146 irreducible k-points. The sums over the Fermi surface are at 300 K, without spin–orbit coupling. The plasma frequency is Drude's, unscreened. All electrons are taken to have one mean free path λ, which isn't calculated. Correlations that make electrons heavier are left out."], "values": {"plasma_frequency_eV": 5.26, "rms_fermi_velocity_1e5_m_per_s": 6.94, "resistivity_times_mean_free_path_1e-16_ohm_m2": 13.4, "lowest_plasma_frequency_eV": 5.24, "highest_plasma_frequency_eV": 5.28, "resistivity_times_mean_free_path_along_best_axis_1e-16_ohm_m2": 13.0, "resistivity_times_mean_free_path_along_worst_axis_1e-16_ohm_m2": 13.7}, "structure": {"cell": {"a": 9.516, "c": 5.387}, "sites": [["Ca", "2a", 0, 0, 0], ["Mg", "8i", 0.3416, 0, 0], ["Mg", "8j", 0.2808, 0.5, 0], ["Cu", "8f", 0.25, 0.25, 0.25]], "relaxed_in": "r²SCAN", "starting_structure": "a calculated one from the Alexandria database"}, "ground_state": {"method": "r²SCAN", "program": "dft", "energy_above_hull_meV_per_atom": 44, "magnetic_order": "none"}, "notes_on_the_results": {"notes": ["The plasma frequency is 5.24 eV in the ab plane and 5.28 along c, with a root mean square of 5.26. On their own k-mesh, these sums have 0.41 states per eV and atom at the Fermi level.", "The resistivity times λ is 13.7 × 10⁻¹⁶ Ω m² in the ab plane and 13.0 along c, with a harmonic mean of 13.4."]}, "run_times": {"this_property": ["r²SCAN single point with band energies (13 atoms, 160 k-points, bands at 42 k-points): 20 s on 4 vCPUs (AMD EPYC).", "r²SCAN single point with band energies, 25 runs (13 atoms, 160 k-points): from 7 s (bands at 94 k-points) to 39 s (bands at 1,115 k-points) on 16 vCPUs, summing to 12 min.", "BoltzTraP2, band interpolation and Boltzmann transport, 5 runs (13 atoms, 8 bands): from 9 s (42 irreducible k-points) to 27 s (1,503 irreducible k-points) on 4 vCPUs (AMD EPYC), summing to 73 s.", "BoltzTraP2, band interpolation and Boltzmann transport, 2 runs (13 atoms, 8 bands): 97 s (4,001 irreducible k-points) and 10 min (11,146 irreducible k-points) on 32 vCPUs (AMD EPYC).", "Together these used 9.6 vCPU-hours."]}}